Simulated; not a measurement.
{"formula": "ErBiW2O9", "space_group": "Pnma", "property": "relaxed structure and ground state", "method": {"name": "PBE+D3", "program": "our DFT code", "in_general": "The crystal is relaxed with density functional theory in our DFT code, a plane-wave PAW code, using PBE+D3, with spin. That is PBE, a GGA functional, with the D3(BJ) correction for dispersion forces. DFT starts from a learned potential's guess (PET-MAD or PET-OMat) where that lies near the starting structure, and from the starting structure too where the guess goes far. A few collinear magnetic orders are tried wherever a moment survives, and the relaxation keeps the starting symmetry unless such an order lowers it. All this is at 0 K, for perfectly ordered crystals, without zero-point energy, spin–orbit coupling or a Hubbard U.", "caveats": ["Holding 4f in the core can leave false steps in formation energy against La and Lu, which keep it in the valence. We haven't measured them in PBE+D3. A frozen 4f shell overstates the lanthanides' contraction. In our r²SCAN tests against measured cells, insulators' volumes were typically 2% too large with Pr or Nd and 1 to 2% too small with Dy to Tm, against 0.5% too large with Y, La or Lu.", "Spin–orbit coupling, which is left out, may narrow this gap. In our tests on 266 insulators with bismuth, pooled over methods from PBE and r²SCAN to hybrids and G₀W₀, it took 0.45 eV off the gap in the median, and up to 1.7.", "Our PAW files hold the 4f electrons of Er in the core, as those of a trivalent ion, so its 4f moments and levels are left out unless a method treats that shell by name."]}, "notes": ["Er is calculated as trivalent, with its 4f electrons held in the core, so their moment and levels are left out. Its PAW file is pslibrary's, regenerated by Quantum ESPRESSO 7.5's atomic code with an added f projector that was set by agreement with VASP.", "Holding 4f in the core can leave false steps in formation energy against La and Lu, which keep it in the valence. We haven't measured them in PBE+D3. A frozen 4f shell overstates the lanthanides' contraction. In our r²SCAN tests against measured cells, insulators' volumes were typically 2% too large with Pr or Nd and 1 to 2% too small with Dy to Tm, against 0.5% too large with Y, La or Lu."], "structure": {"cell": {"a": 32.053, "b": 5.652, "c": 3.939}, "sites": [["Er", "4c", 0.1679, 0.25, 0.2403], ["Bi", "4c", 0.0275, 0.25, 0.775], ["W", "4c", 0.2935, 0.25, 0.2989], ["W", "4c", 0.4197, 0.25, 0.7915], ["O", "4c", 0.2385, 0.25, 0.233], ["O", "4c", 0.2972, 0.25, 0.7536], ["O", "4c", 0.4257, 0.25, 0.2497], ["O", "8d", 0.0295, 0.5197, 0.2427], ["O", "8d", 0.1144, 0.5007, 0.2407], ["O", "8d", 0.1788, 0.0285, 0.7364]], "relaxed_in": "PBE+D3", "starting_structure": "a calculated one from the Materials Project", "before_relaxation": {"space_group": "Pnma", "cell": {"a": 32.713, "b": 5.749, "c": 3.916}, "sites": [["Er", "4c", 0.1672, 0.25, 0.2399], ["Bi", "4c", 0.0267, 0.25, 0.7732], ["W", "4c", 0.2934, 0.25, 0.2684], ["W", "4c", 0.42, 0.25, 0.7629], ["O", "4c", 0.2382, 0.25, 0.2359], ["O", "4c", 0.2977, 0.25, 0.7479], ["O", "4c", 0.4267, 0.25, 0.2486], ["O", "8d", 0.0294, 0.5198, 0.2442], ["O", "8d", 0.1143, 0.5002, 0.2429], ["O", "8d", 0.1787, 0.0309, 0.7379]]}}, "values": {"volume_Å3_per_atom": 13.72, "density_g_per_cm3": 8.27, "formation_energy_eV_per_atom": -2.352, "band_gap_eV": 2.8, "least_direct_gap_eV": 3.1, "magnetic_order_without_4f_moments": "none"}, "notes_on_the_results": {"notes": ["Relaxed ErBiW₂O₉: space group Pnma, 52 atoms in the primitive cell, 13.72 Å³ per atom, 8.27 g/cm³", "Neighbours: Er has 7 O at 2.22 to 2.37 Å [2 more O at 3.04 Å]. Bi has 6 O (2 at 2.25, 2 at 2.39 and 2 at 2.59 Å). W1 has 5 O (4 at 1.78 to 1.82 and 1 at 2.15 Å) [WO₅ trigonal bipyramid]. W2 has 6 O (3 at 1.79 to 1.81 and 3 at 2.09 to 2.14 Å) [WO₆ octahedron, uneven bonds, angles 77 to 104°]. O1 and O5 have 1 W at 1.78 to 1.79 Å and 1 Er at 2.22 to 2.26 Å. O2 and O3 have 2 W (1 at 1.79 to 1.81 and 1 at 2.14 to 2.15 Å) (169 to 173° apart). O4 has 1 W at 2.09 Å and 3 Bi (1 at 2.25, 1 at 2.39 and 1 at 2.59 Å). O6 has 1 W at 1.82 Å and 2 Er at 2.35 and 2.37 Å. The shortest Bi–W distance is 3.47 Å, Er–W 3.54 Å, Bi–Bi 3.77 Å, Er–Er 3.94 Å and W–W 3.94 Å.", "Formation energy: −2.352 eV per atom, from hcp Er (space group P6_3/mmc), rhombohedral Bi (space group R-3m), bcc W (space group Im-3m) and O₂ molecules.", "Magnetism: no moments survive from a start with parallel spins. Er's 4f moment is left out, since its 4f electrons are held in the core.", "Band gap (PBE+D3): 2.80 eV, indirect, from the zone-boundary point k = (0, 0.5, 0.5) to Γ. The least direct gap is 3.10 eV, at a point near k = (0, 0.22, 0). Spin–orbit coupling, which is left out, may narrow this gap. In our tests on 266 insulators with bismuth, pooled over methods from PBE and r²SCAN to hybrids and G₀W₀, it took 0.45 eV off the gap in the median, and up to 1.7. Here k is in the reciprocal axes of the conventional cell."]}, "run_times": {"this_calculation": ["The learned potential PET-OMat, first guess at the structure, which DFT may not use (52 atoms): 13 s on 4 vCPUs (AMD EPYC).", "Our DFT code, PBE+D3 single point, 2 runs (52 atoms): 26 s (20 k-points, spin-polarised) and 46 s (60 k-points) on 16 vCPUs.", "Our DFT code, PBE+D3 relaxation (52 atoms, 20 k-points, 19 steps): 7.3 min on 16 vCPUs (AMD EPYC).", "Our DFT code, PBE+D3 single point with band energies, 3 runs (52 atoms, 20 k-points): from 25 s (bands at 14 k-points) to 64 s (bands at 43 k-points) on 16 vCPUs (AMD EPYC), summing to 2.2 min.", "s-dftd3, D3 dispersion energies at several volumes (52 atoms): 2 s on 4 vCPUs (AMD EPYC).", "Together these used 2.9 vCPU-hours."]}}